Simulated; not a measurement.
{"formula": "LaScO3", "space_group": "Pnma", "property": "lattice thermal conductivity", "of": {"temperature_K": 600}, "method": {"name": "the phonons' Boltzmann equation with three-phonon, four-phonon and isotope scattering, and wave-like tunnelling between branches, on forces from r²SCAN", "program": "The DFT code, phono3py 4.13 and FourPhonon 1.3, with our own scripts for the force constants", "known_error": "In our test of r²SCAN near 300 K on 7 crystals with such strongly damped phonons, it was typically a factor of 1.4 from the measured value, and mostly too low."}, "notes": ["The conductivity is a mean over directions, for the perfect lattice as it is at 0 K, whether or not that survives to this temperature.", "The force constants were fitted to the forces in 70 randomly displaced supercells, with Born charges found by perturbation theory with r²SCAN.", "The strongest bonds set the cubic forces' share, which says little of a loosely held atom.", "The carriers' medians are weighted by the heat that each mode carries, and that of the free path needn't be the product of the other two. These medians follow whichever modes still carry the heat, so more scattering can raise them.", "Branches are counted from the lowest at each wavevector.", "The phonons' mesh has 315 wavevectors, and a listed mode's share of the heat is that of all its equivalent wavevectors together. The modes nearest Γ also stand for the longer waves that the mesh misses, so their shares, and those of the lowest frequencies, depend on the mesh.", "Tunnelling between branches is in the conductivity, and is left out of the shares of the heat and of the medians. Tunnelling isn't calculated again for any figure in grains, with one isotope or without four-phonon scattering.", "The grains' walls are taken to scatter every phonon.", "Wavevectors q are in the reciprocal axes of the conventional cell.", "The remaining notes are on the crystal's structure and ground state.", "The gap in r²SCAN is typically 20 to 30% too narrow, by our tests."], "caution": "Some of these results are doubtful; see the notes after them.", "structure": {"cell": {"a": 5.795, "b": 8.097, "c": 5.678}, "sites": [["La", "4c", 0.0439, 0.25, 0.4891], ["Sc", "4a", 0, 0, 0], ["O", "4c", 0.4678, 0.25, 0.5979], ["O", "8d", 0.2041, 0.5521, 0.7042]], "relaxed_in": "r²SCAN", "starting_structure": "a measured one from the Crystallography Open Database"}, "values": {"conductivity_W_per_m_K": 2.7, "conductivity_by_axis_W_per_m_K": {"a": 2.5, "b": 2.7, "c": 2.9}, "isotopically_pure_conductivity_W_per_m_K": 2.7, "conductivity_in_100_nm_grains_W_per_m_K": 2.1, "lattice_thermal_diffusivity_mm2_per_s": 0.92, "isochoric_heat_capacity_MJ_per_m3_K": 2.94, "heat_carriers": {"median_free_path_nm": 31, "median_speed_km_per_s": 3.2, "median_lifetime_ps": 8.3, "percent_of_heat_capacity_that_carries_half_the_heat": 0.31}, "frequency_below_which_heat_is_carried_cm-1": {"50%": 54, "90%": 258}, "percent_of_heat_by_frequency_cm-1": {"0 to 50": 43, "50 to 100": 36, "100 to 150": 4, "150 to 200": 2, "200 to 250": 4, "250 to 300": 4, "300 to 350": 2, "over 350": 5}, "percent_of_heat_by_branch": {"1": 23, "2": 28, "3": 26, "4": 1, "5": 0, "6": 0, "7 to 60": 21}, "modes_that_carry_the_most_heat": [{"branch": 3, "at": "q = (0, 0, 1/9)", "equivalent_wavevectors": 2, "frequency_cm-1": 46, "speed_km_per_s": 6.8, "lifetime_ps": 22, "percent_of_heat": 6.9}, {"branch": 3, "at": "q = (1/7, 0, 0)", "equivalent_wavevectors": 2, "frequency_cm-1": 52, "speed_km_per_s": 5.5, "lifetime_ps": 13, "percent_of_heat": 3.9}, {"branch": 3, "at": "q = (0, 1/5, 0)", "equivalent_wavevectors": 2, "frequency_cm-1": 54, "speed_km_per_s": 6.1, "lifetime_ps": 11, "percent_of_heat": 3.7}, {"branch": 2, "at": "q = (0, 0, 1/9)", "equivalent_wavevectors": 2, "frequency_cm-1": 25, "speed_km_per_s": 3.8, "lifetime_ps": 38, "percent_of_heat": 3.7}, {"branch": 1, "at": "q = (0, 1/5, 0)", "equivalent_wavevectors": 2, "frequency_cm-1": 32, "speed_km_per_s": 3.8, "lifetime_ps": 26, "percent_of_heat": 3.6}, {"branch": 2, "at": "q = (1/7, 0, 0)", "equivalent_wavevectors": 2, "frequency_cm-1": 34, "speed_km_per_s": 3.9, "lifetime_ps": 24, "percent_of_heat": 3.5}, {"branch": 2, "at": "q = (1/7, 0, 1/9)", "equivalent_wavevectors": 4, "frequency_cm-1": 41, "speed_km_per_s": 3.6, "lifetime_ps": 18, "percent_of_heat": 3.5}, {"branch": 3, "at": "q = (1/7, 0, 1/9)", "equivalent_wavevectors": 4, "frequency_cm-1": 70, "speed_km_per_s": 5.9, "lifetime_ps": 5.9, "percent_of_heat": 3.0}], "heat_capacity_weighted_anharmonic_linewidth_percent_of_frequency": 5.9, "cubic_forces_at_classical_thermal_displacements_percent_of_harmonic": 19, "four_phonon_percent_of_heat_carrying_phonons_scattering": 14, "tunnelling_percent_of_conductivity": 23}, "ground_state": {"method": "r²SCAN", "program": "dft", "energy_above_hull_meV_per_atom": 0, "magnetic_order": "none"}, "notes_on_the_results": {"notes": ["The conductivity would be 14% higher without four-phonon scattering, and unchanged in the relaxation-time approximation.", "Our own correction for the longest sound waves, which phono3py's mesh samples poorly, gives 16% of the conductivity.", "At 600 K its phonons are strongly damped. Heat then also shifts their frequencies, which is left out, and can change the value by a third or more.", "A separate calculation of its harmonic spectrum, by frozen waves, found no imaginary mode at its own wavevectors."]}, "run_times": {"this_property": ["Drawing of randomly displaced supercells: 2 s on 4 vCPUs (Intel Xeon).", "r²SCAN single point, 74 runs: from 7 s (60 atoms, 6 k-points) to 63 s (100 atoms, 9 k-points) on 16 vCPUs, summing to 22 min.", "r²SCAN DFPT permittivity and Born charges with their ground state (20 atoms, 36 k-points, 144-point k-mesh for the field's response in a reduced basis): 2.5 min on 16 vCPUs (Intel Xeon).", "phono3py and FourPhonon, phonon Boltzmann transport with three-phonon scattering and randomly sampled four-phonon processes, after a fit of force constants to given forces (20 atoms, 315 three-phonon q-points): 5.3 min on 16 vCPUs (AMD EPYC).", "Together these used 8.0 vCPU-hours."]}}